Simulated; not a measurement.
{"formula": "GaZr2(PO4)3", "space_group": "R-3c", "property": "relaxed structure and formation energy", "method": {"name": "r²SCAN", "program": "dft", "known_error": "On oxides and halides in our tests, it missed measured formation enthalpies by 0.07 eV per atom and volumes by 1% on average. Its competing phases and elements may have used any of our builds. Put on one zero, their energies agreed within 0.13 meV per atom in nine of ten, but about one magnetic run in fifty ended in another state."}, "notes": ["A learned potential took the relaxation's first steps, and DFT finished it. No distortion of lower symmetry was looked for, except any that an order of spins or orbitals brings, so the crystal may be unstable against one.", "The hull is built from a list of measured and predicted phases of these elements, in the same method. Most of those were relaxed by a learned potential and then loosely by DFT, which in a few left the potential's cell as it was.", "In our tests the cohesive energies of 22 transition metals missed by 0.4 eV per atom on average, and a compound carries its elements' errors in proportion.", "A label such as O1 counts that element's sites, in the structure's order.", "Through its 6 O, Ga shares faces with 2 Zr, and corners with 6 P. Through its 6 O, Zr shares a face with 1 Ga, and corners with 6 P. Through its 4 O, P shares corners with 2 Ga and 4 Zr.", "Our list of phases has no other structure of this formula, so none was compared.", "The gap in r²SCAN is typically 20 to 30% too narrow, by our tests."], "values": {"formation_energy_eV_per_atom": -2.78, "energy_above_hull_meV_per_atom": 44, "cohesive_energy_eV_per_atom": 6.03, "band_gap_eV": 4.83, "gap_is_direct": false, "least_direct_gap_eV": 4.88, "density_g_per_cm3": 3.35, "volume_Å3_per_atom": 14.77, "magnetic_order": "none", "dimensions_of_bonding": 3, "is_polar": false, "nearest_neighbours_Å": {"P–O": 1.53, "Zr–O": 2.06, "Ga–O": 2.77}, "neighbours": {"Ga": "6 O at 2.77 Å", "Zr": "6 O (3 at 2.06 and 3 at 2.09 Å) [ZrO₆ octahedron, angles 85 to 93°]", "P": "4 O at 1.53 Å", "O1": "1 P at 1.53 Å, 1 Zr at 2.09 Å (P–O–Zr 151°) and 1 Ga at 2.77 Å", "O2": "1 P at 1.53 Å and 1 Zr at 2.06 Å (P–O–Zr 153°)"}, "shortest_distances_of_other_pairs_Å": {"Ga–Zr": 3.54}, "lowest_mixture_of_other_formulas": [{"formula": "Zr2O(PO4)2", "space_group": "Cmce", "share_of_atoms": 0.722, "formation_energy_eV_per_atom": -3.089, "structure_is_from": "the Materials Project"}, {"formula": "GaPO4", "space_group": "P3_121", "share_of_atoms": 0.25, "formation_energy_eV_per_atom": -2.312, "structure_is_from": "the Materials Project"}, {"formula": "GaP", "space_group": "F-43m", "share_of_atoms": 0.028, "formation_energy_eV_per_atom": -0.526, "structure_is_from": "the Materials Project"}], "energy_above_that_mixture_meV_per_atom": 44}, "structure": {"cell": {"a": 8.8, "c": 23.79}, "sites": [["Ga", "6b", 0, 0, 0], ["Zr", "12c", 0, 0, 0.1486], ["P", "18e", 0.2879, 0, 0.25], ["O", "36f", 0.0255, 0.1977, 0.906], ["O", "36f", 0.0357, 0.2077, 0.1981]], "relaxed_in": "r²SCAN", "before_relaxation": {"source": "a calculated one from the Materials Project", "space_group": "R-3c", "cell": {"a": 8.877, "c": 24.164}, "sites": [["Ga", "6b", 0, 0, 0], ["Zr", "12c", 0, 0, 0.1493], ["P", "18e", 0.2875, 0, 0.25], ["O", "36f", 0.0254, 0.1986, 0.9048], ["O", "36f", 0.0403, 0.2097, 0.1988]]}}, "notes_on_the_results": {"notes": ["The formation energy is relative to α-Ga, ω-Zr (lower in r²SCAN than its usual form), black P (measured enthalpies usually start from red P or else from white P, which lies higher) and O₂ molecules.", "The relaxed crystal is itself among the listed phases, one from the Materials Project, and the Materials Project or the COD lists a sample in its space group.", "No moments survive from a start with parallel spins.", "The band gap is indirect, from Γ to the zone-boundary point k = (0, 0.5, 1). The least direct gap lies at a point near k = (0.17, 0, 0.52). Here k is in the reciprocal axes of the conventional cell."]}, "run_times": {"relaxation_and_ground_state": ["The learned potential PET-MAD, first guess at the structure, which DFT may not use (36 atoms): 13 s on 4 vCPUs (AMD EPYC).", "r²SCAN single point (36 atoms, 25 k-points, spin-polarised): 10 s on 16 vCPUs (AMD EPYC).", "r²SCAN relaxation, 2 runs (36 atoms): 9 s (108 k-points, 2 steps) and 13 s (25 k-points, 7 steps) on 16 vCPUs (AMD EPYC).", "r²SCAN single point with band energies, 2 runs (36 atoms, 25 k-points): 13 s (bands at 28 k-points) and 14 s (bands at 31 k-points) on 16 vCPUs (AMD EPYC).", "Together these used 17 vCPU-minutes."]}}